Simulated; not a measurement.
{"formula": "CaAl", "space_group": "I4/mmm", "property": "optical response and colour of a metal", "method": {"name": "r²SCAN", "program": "dft", "known_error": "In our tests on 21 metals, its reflectance near 633 nm missed the measured one by 4 percentage points in the median, but by 19 to 28 in copper, TiN and AuAl₂, and in an earlier test by 38 in VN."}, "notes": ["The spectrum is that of independent particles, without local fields or spin–orbit coupling. The free electrons' damping isn't calculated, but taken as 0.1 eV. The transitions between bands are smeared by 0.1 eV, and their lifetimes, which would smooth peaks and dips, are left out.", "A reflectance is a flat surface's at normal incidence, and the colour is that of its mirror reflection in daylight. They and ε are means over polarisations. The film is free-standing and has that mean ε, and the sunlight is AM1.5G. The sphere is far smaller than the wavelength, and a value for a range is a mean over photon energy.", "The lowest plasmon is taken as the first energy at which ε₁ rises through zero with an ε₂ under 2, or under 5 if that zero is sharp. The strongest peak of energy loss can lie far higher. Over 8 eV ε₁ often grazes zero, so the plasmon can be many eV wide, and another zero could have counted. Its energy hasn't been tested against measurement."], "structure": {"cell": {"a": 6.971, "c": 8.487}, "sites": [["Ca", "4d", 0, 0.5, 0.25], ["Ca", "4e", 0, 0, 0.1947], ["Al", "8h", 0.3028, 0.3028, 0]], "relaxed_in": "r²SCAN", "starting_structure": "a calculated one from the Alexandria database"}, "values": {"unscreened_plasma_energy_of_free_electrons_eV": 3.54, "least_unscreened_plasma_energy_over_polarisations_eV": 3.09, "polarisation_of_plasmon_and_onset": "along c", "lowest_plasmon_eV": 11.94, "interband_onset_eV": null, "reflectance_percent": {"450 nm": 55, "550 nm": 61, "633 nm": 60, "650 nm": 60}, "permittivity_at_633_nm": {"ε1": -6.5, "ε2": 17}, "interband_ε2": {"0.5 eV": 23, "0.75 eV": 22, "1 eV": 29, "1.25 eV": 35, "1.5 eV": 34, "2 eV": 17, "3 eV": 8.0, "5 eV": 4.6}, "plasmonic_quality_−ε1/ε2_at_633_nm": 0.38, "colour_CIELAB": {"L*": 82, "a*": -2, "b*": 4, "C*": 5}, "sunlight_absorbed_by_an_opaque_piece_percent": 40, "daylight_through_a_10_nm_film_percent": 28, "width_of_hyperbolic_range_eV": 0.0, "absorption_of_a_small_sphere_in_water_um2_per_um3": {"400 to 700 nm": 23, "700 to 1350 nm": 4.8}, "mean_interband_ε2_from_800_to_2500_nm": 29}, "ground_state": {"method": "r²SCAN", "program": "dft", "energy_above_hull_meV_per_atom": 21, "magnetic_order": "none"}, "notes_on_the_results": {"notes": ["The free electrons' plasma energy is 3.54 eV (3.1 across c and 4.3 along c). The plasmon is given for light polarised along c, where the crystal conducts best. That polarisation's ε₁ first rises through zero at 1.07 eV, but with an ε₂ of 18 that is too damped to count as a plasmon. The lowest zero that is sharp, or has little loss, is the plasmon at 11.94 eV.", "Up to 8 eV, the mean ε₂ of the transitions between bands has a local peak of 40 at 1.4 eV. For light polarised along c, the ε₂ of the transitions between bands is already over 1 at 0.3 eV, the lowest energy that is looked at, so no onset is given. A clear window, in which it stays under 1 just above the plasmon, is looked for only where the plasmon lies under 5 eV.", "At 633 nm, depending on the polarisation, it reflects 62% across c and 56% along c, a contrast of 6 points.", "The absorption of a small sphere of it in water has no strong, clear peak between 0.5 and 5 eV, but rises to 113 μm² per μm³ by 5 eV. The sphere's plasmon needs ε₁ near −3.5 and a small ε₂.", "From 0.59 eV to 1.06 eV, ε₁ is negative for one polarisation and positive for another, and that is the widest of several such stretches. But to count as hyperbolic it has to be larger in size than ε₂ in both, and no such range is 0.05 eV wide. Within that stretch it comes nearest at 0.76 eV, where ε is 19 + 27i across c and −18 + 21i along c.", "The remaining notes are on the crystal's structure and ground state.", "Another structure of this formula, one built by analogy with a form of EuAl, in space group Pmmn, lies 21 meV per atom below the crystal."]}, "run_times": {"this_property": ["r²SCAN single point with independent-particle optics (8 atoms, 7×7×7 k-mesh, 105 bands, k·p interpolation between the k-points): 84 s on 4 vCPUs (Intel Xeon)."]}}